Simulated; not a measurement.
{"formula": "Ce2HfGeN5", "space_group": "Cmc2_1", "property": "band gap", "method": {"name": "HSE06, without phonons or spin–orbit coupling", "program": "dft", "known_error": "In our tests HSE06 left no gap in two magnets that are measured to have one of about 1 eV or more."}, "notes": ["The calculation keeps the crystal's symmetry, so it could miss a gap that needs orbitals or charges to order, or atoms to pair.", "The remaining notes are on the crystal's structure and ground state.", "r²SCAN leaves the 4f electron of trivalent Ce at the Fermi level, which can make an insulator a metal. A partly filled 4f shell has several states in r²SCAN, and a calculation can end in one that is up to 0.1 eV per atom above the lowest.", "r²SCAN can give a metal moments that are too large, or that the real one lacks, and can choose the wrong order."], "caution": "Some of these results are doubtful; see the notes after them.", "values": {"band_gap_eV": 0.0, "sizes_of_the_largest_moments_within_atomic_spheres_μB": {"Ce": 0.86}}, "structure": {"cell": {"a": 3.265, "b": 13.833, "c": 10.4}, "sites": [["Ce", "4a", 0, 0.1206, 0], ["Ce", "4a", 0, 0.1358, 0.4232], ["Hf", "4a", 0, 0.218, 0.7053], ["Ge", "4a", 0, 0.4968, 0.2334], ["N", "4a", 0, 0.054, 0.6674], ["N", "4a", 0, 0.2873, 0.0601], ["N", "4a", 0, 0.2957, 0.3439], ["N", "4a", 0, 0.3696, 0.696], ["N", "4a", 0, 0.4964, 0.9134]], "relaxed_in": "r²SCAN", "starting_structure": "a calculated one from the Alexandria database"}, "ground_state": {"method": "r²SCAN", "program": "dft", "energy_above_hull_meV_per_atom": 12, "band_gap_eV": 0.0, "band_gap_with_spin_orbit_eV": 0.0, "magnetic_order": "ferromagnetic", "kind_of_order_is_decided_in_this_method": false}, "notes_on_the_results": {"notes": ["The bands touch, cross or nearly do, so any gap is under 0.05 eV.", "The band edges aren't followed once the gap has closed, so how far the bands overlap or have crossed is unknown.", "It isn't counted as a half-metal in HSE06: the majority spin has a gap of 0.28 eV, but the Fermi level lies at or beyond its lower edge.", "HSE06's state is the lower of two that were found with the d or f orbitals filled differently, by 4 meV per atom.", "The remaining notes are on the crystal's structure and ground state.", "The magnetic order is undecided, since no other order was obtained on this structure."]}, "run_times": {"this_property": ["HSE06 single point with band energies, 2 runs (18 atoms, 64 k-points, bands at 3 k-points, spin-polarised): 13 to 41 min each on 16 vCPUs (Intel Xeon).", "PBEsol+U single point, 2 runs (18 atoms, 12 k-points, spin-polarised): 44 s to 7.4 min each on 4 vCPUs (Intel Xeon).", "PBEsol+U search for the lowest filling of the orbitals (18 atoms, 12 k-points, spin-polarised, light settings): 2.8 min on 4 vCPUs (Intel Xeon).", "Together these used 15 vCPU-hours."]}}